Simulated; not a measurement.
{"formula": "CaV2O6", "space_group": "C2/m", "property": "a calculation that gave no result", "of": {"calculation": "a search for hops in a learned potential", "settings": {"ion": "O", "by": "interstitial"}}, "method": {"name": "a search for hops in a learned potential, for the crystal as relaxed in r²SCAN", "program": "UPET 0.3.1, and the DFT code"}, "notes": ["The remaining notes are on the crystal's structure and ground state.", "In our tests on thirteen oxides of pentavalent V, the gap in r²SCAN was from 13% narrower than the measured one to 30% wider, and more often wider."], "caution": "Some of these results are doubtful; see the notes after them.", "structure": {"cell": {"a": 10.114, "b": 3.636, "c": 7.131, "beta": 103.5}, "sites": [["Ca", "2a", 0, 0, 0], ["V", "4i", 0.2362, 0, 0.6712], ["O", "4i", 0.0902, 0, 0.7284], ["O", "4i", 0.246, 0, 0.3964], ["O", "4i", 0.3601, 0, 0.874]], "relaxed_in": "r²SCAN", "starting_structure": "a calculated one from the Materials Project"}, "ground_state": {"method": "r²SCAN", "program": "dft", "energy_above_hull_meV_per_atom": 0, "magnetic_order": "none"}, "notes_on_the_results": {"notes": ["No barrier is given for interstitial O, since the search in the learned potential failed to reach the saddle of a hop that may decide the barrier, and a second search, in PET-OMat, gave no sound path either. So DFT had no sound path to calculate. The search ran in the learned potential PET-MAD, in a supercell of 54 atoms that repeats every 9.5 Å, with the crystal's lattice held. The interstitial and its saddles were then relaxed again in a cell of 324 atoms (16.1 Å), whose energies are given. The potential has no notion of charge. The interstitial can rest in several forms. Form A is a pair of O atoms 1.45 Å apart that share one O1 site. Form B, which is as low, is at (0.07, 0.20, 0.71), with 1 V at 1.83 Å and 1 O at 1.45 Å. Form C, which is 0.31 eV higher, is a pair of O atoms 1.43 Å apart that share one O3 site. Form D, which is 0.31 eV higher, is at (0.72, 0.17, 0.07), with 1 V at 1.99 Å and 1 O at 1.44 Å. Energies are counted from the interstitial's lowest form. The interstitial's lowest hops are one from form B to form D, in which 2 atoms move together, by 3.09 and 1.17 Å, with its saddle at 1.97 eV in the smaller cell; one from form A to form C, in which 3 atoms move together, by 2.53, 0.84 and 0.75 Å, at 2.40 eV in the smaller cell. A saddle that is given only for the smaller cell couldn't be followed into the larger. Of 40 candidate hops, 2 were followed to a saddle. Halfway along, and roughly relaxed by the potential in the smaller cell, 3 hops whose saddles weren't reached lie at 0.00 eV, 0.35 eV and 0.41 eV. The search broke down there, so that is no result. One of their bands had its highest image at 7.18 eV when given up, which is no result either. The search was then repeated with PET-OMat as the potential. As the potential relaxes them, without DFT, the hops that it followed to a saddle cross the crystal along b at 1.28 eV, which is at best an upper limit. That figure doesn't count as a value. Halfway along, and roughly relaxed by the potential in the smaller cell, 2 hops whose saddles weren't reached lie at 0.55 eV and 0.55 eV. The search broke down there, so that is no result. Their bands had their highest images at 2.49 eV and 2.72 eV when given up, which is no result either. Every barrier, place, length and energy here, but the perfect crystal's, comes from structures that the learned potential relaxed and DFT didn't. Fixed settings of the search for hops, unless a run says otherwise: BFGS relaxes the defect's forms to 0.015 eV/Å or for 150 steps, whichever comes first. A band starts with 5 to 9 images between its ends, and has springs of 1 eV/Å² and the improved tangent. FIRE moves it to 0.3 eV/Å or for 25 steps, and then, with its top image climbing and looser limits for the others, to 0.04 eV/Å or for 80 steps. A band that passes a resting place is split there. A top image that hasn't settled is then moved on its own, by BFGS. A hop is given up if its ends relax to other places, if over 0.12 eV/Å is left on its top image, or if an atom jumps over 2.2 Å between images. In a larger cell BFGS relaxes each form and saddle to 0.01 eV/Å or for 110 steps, with a saddle kept from moving along its band. Any band still running 120 minutes into the search is stopped, and so is any relaxation at 180 minutes. Within one search, any second potential only recalculates the energies, with no atom moved, and its figures aren't given here.", "In hindsight, the atoms don't move in step in the hop whose moves are 3.09 and 1.17 Å, though they're said to move together. At the top of its path, at least one of them has under a third of the fastest one's pace, for the length of its move.", "The remaining notes are on the crystal's structure and ground state.", "Only estimates put some other structures of this formula higher, so one may still be lower. They rest partly on stored DFT results in the DFT code's r²SCAN and the DFT code's r²SCAN+rVV10, shifted by a fit to the scale of the DFT code's r²SCAN, and partly on a structure that a learned potential relaxed, and DFT didn't."]}, "run_times": {"this_calculation": ["The learned potential PET-MAD, relaxations and nudged elastic bands for an interstitial's hops (55 atoms, at least 2 paths, minima and saddles relaxed again with 325 atoms): 37 min on 16 vCPUs (Intel Xeon).", "The learned potential PET-OMat, relaxations and nudged elastic bands for an interstitial's hops (55 atoms, at least 9 paths, minima and saddles relaxed again with 325 atoms): 31 min on 16 vCPUs (AMD EPYC).", "Together these used 18 vCPU-hours."]}}